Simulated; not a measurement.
{"formula": "C32H22Cd2N6O14", "space_group": "P-1", "property": "refractive index and optical absorption", "method": {"name": "r²SCAN+rVV10 by independent particles, moved to HSE06's gap, without excitons, local fields, phonons or spin–orbit coupling", "program": "dft", "known_error": "In our tests on 54 crystals with direct gaps over 1.2 eV, it missed the refractive index measured below the gap by 3% on average, while Abbe numbers were about a quarter too high, and absorption near the edge was often only half the measured."}, "notes": ["Local fields would lower the index and the absorption most for light polarised perpendicular to its layers. In our tests on four layered semiconductors, that index less the one within the layers was 0.2 to 0.6 too high, so a large birefringence may be half the real one, and a small one many times too small or of the wrong sign.", "The onsets share the error of HSE06's gap. In our tests on 150 semiconductors to which it gave 1 to 4 eV, HSE06 missed the measured gap by 0.3 eV on average, and was up to about 1 eV too narrow in ionic ones.", "Coordinates of k are in the reciprocal axes of the conventional cell.", "The remaining notes are on the crystal's structure and ground state.", "The gap in r²SCAN+rVV10 is typically 20 to 30% too narrow, by our tests."], "structure": {"cell": {"a": 8.391, "b": 10.138, "c": 10.331, "alpha": 108.31, "beta": 95.06, "gamma": 102.06}, "sites": [["Cd", "2i", 0.0283, 0.0919, 0.3726], ["C", "2i", 0.0467, 0.8085, 0.2785], ["C", "2i", 0.0663, 0.5623, 0.2795], ["C", "2i", 0.0849, 0.317, 0.2814], ["C", "2i", 0.0932, 0.6692, 0.2198], ["C", "2i", 0.1142, 0.4352, 0.2213], ["C", "2i", 0.1699, 0.6501, 0.1033], ["C", "2i", 0.1945, 0.4173, 0.1073], ["C", "2i", 0.2224, 0.526, 0.0513], ["C", "2i", 0.328, 0.0561, 0.8219], ["C", "2i", 0.3316, 0.8751, 0.6219], ["C", "2i", 0.3796, 0.5698, 0.5663], ["C", "2i", 0.4267, 0.4456, 0.5993], ["C", "2i", 0.4197, 0.2117, 0.4347], ["C", "2i", 0.4221, 0.02, 0.2092], ["C", "2i", 0.4918, 0.0689, 0.8709], ["C", "2i", 0.4952, 0.8801, 0.6637], ["O", "2i", 0.0243, 0.849, 0.4027], ["O", "2i", 0.0136, 0.3324, 0.3855], ["O", "2i", 0.0387, 0.8821, 0.2015], ["O", "2i", 0.1355, 0.2072, 0.2242], ["O", "2i", 0.2977, 0.153, 0.475], ["O", "2i", 0.3344, 0.6056, 0.8848], ["O", "2i", 0.3554, 0.3976, 0.8887], ["N", "2i", 0.2502, 0.9611, 0.6992], ["N", "2i", 0.31, 0.5084, 0.9333], ["N", "2i", 0.4856, 0.3539, 0.4839], ["H", "2i", 0.0087, 0.5771, 0.3715], ["H", "2i", 0.1871, 0.7315, 0.0554], ["H", "2i", 0.2336, 0.3199, 0.0644], ["H", "2i", 0.2549, 0.1221, 0.8808], ["H", "2i", 0.2625, 0.8, 0.5234], ["H", "2i", 0.2679, 0.5301, 0.4885], ["H", "2i", 0.3209, 0.3808, 0.6235], ["H", "2i", 0.2941, 0.0136, 0.1746], ["H", "2i", 0.3531, 0.6417, 0.66], ["H", "2i", 0.4503, 0.8526, 0.029], ["H", "2i", 0.4748, 0.5127, 0.3108]], "relaxed_in": "r²SCAN+rVV10", "starting_structure": "a measured one from the Crystallography Open Database"}, "values": {"refractive_index_at_long_wavelengths": 1.74, "electronic_permittivity": 3.03, "refractive_index_at_589_nm": 1.78, "refractive_index_at_589_nm_by_polarisation": {"at 40° from a": 1.62, "at 38° from b": 1.8, "at 53° from b": 1.91}, "birefringence_at_long_wavelengths": 0.257, "birefringence_at_589_nm": 0.289, "abbe_number": 23, "onset_of_direct_absorption_at_1_per_μm_eV": 3.97, "onset_above_band_gap_eV": 0.59, "onset_of_direct_absorption_at_10_per_μm_eV": 4.56, "direct_absorption_at_589_nm_per_μm": 0, "efficiency_of_an_ideal_solar_cell_0.5_μm_thick_by_direct_absorption_percent": 0.6}, "ground_state": {"method": "r²SCAN+rVV10", "program": "dft", "energy_above_hull_meV_per_atom": 298, "magnetic_order": "none"}, "notes_on_the_results": {"notes": ["Every transition is moved up by 1.06 eV, which makes the least direct gap 3.38 eV, as in HSE06. That is also its band gap.", "The transition across r²SCAN+rVV10's least direct gap, at the zone-boundary point k = (0.5, −0.5, 0.5), is forbidden or nearly so: its Kane energy 2|p|²/m is under 0.01 eV. The first transition at that point whose mean Kane energy is 1 eV or more lies 1.53 eV higher.", "Direct absorption that is under 1 per μm, but can still matter in a thick piece, begins at the least direct gap of 3.38 eV.", "Some polarisation reaches 1 per μm at 3.53 eV, and at 4.14 eV all of them do, a spread of 0.61 eV. The first polarisation lies at 19° from b and the last at 30° from a, 75° apart. In between, the strongest absorption falls back to 0.42 per μm, at 3.78 eV.", "Up to 10 eV, the mean ε₂, smoothed by 0.1 eV, has peaks of 1.7 at 4.8 eV, 4.5 at 5.8 eV and 1.3 at 8.4 eV.", "The remaining notes are on the crystal's structure and ground state.", "Its volume ends 5% smaller than in the measured structure from which it began. The calculation leaves out thermal and zero-point expansion."]}, "run_times": {"this_property": ["HSE06 single point with band energies (76 atoms, 12 k-points, bands at 8 k-points): 45 s on 32 vCPUs (AMD EPYC).", "r²SCAN+rVV10 single point with independent-particle optics (76 atoms, 30 k-points, 342 bands, k·p interpolation between the k-points): 55 s on 16 vCPUs (AMD EPYC).", "r²SCAN+rVV10 single point with independent-particle optics (76 atoms, 30 k-points, 1 k-point for the optics, 100 empty bands): 57 s on 16 vCPUs (AMD EPYC).", "Together these used 54 vCPU-minutes."]}}